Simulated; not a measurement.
{"formula": "TmPO4", "space_group": "I4_1/amd", "property": "relaxed structure and ground state", "method": {"name": "r²SCAN0", "program": "our DFT code", "in_general": "The crystal is relaxed with density functional theory in our DFT code, a plane-wave PAW code, using r²SCAN0, a hybrid of r²SCAN with a quarter of exact exchange, with spin. DFT starts from a learned potential's guess (PET-MAD or PET-OMat) where that lies near the starting structure, and from the starting structure too where the guess goes far. A few collinear magnetic orders are tried wherever a moment survives, and the relaxation keeps the starting symmetry unless such an order lowers it. All this is at 0 K, for perfectly ordered crystals, without zero-point energy, spin–orbit coupling, a Hubbard U or long-range dispersion forces. Here r²SCAN relaxes each crystal first and searches its magnetic orders. r²SCAN0 then relaxes it again on a coarser k-mesh, and its energy is corrected to the usual mesh by the change that r²SCAN shows between the two. In HSE06, where we tested it, that leaves an error of about 2 meV per atom in an insulator, and up to 20 in a metal. Where both functionals give a crystal no moments and a gap of over 0.15 eV, and r²SCAN shows that the coarser mesh displaces its structure, that is corrected in the same way.", "caveats": ["Holding 4f in the core can leave false steps in formation energy against La and Lu, which keep it in the valence. We haven't measured them in r²SCAN0. A frozen 4f shell overstates the lanthanides' contraction. In our r²SCAN tests against measured cells, insulators' volumes were typically 2% too large with Pr or Nd and 1 to 2% too small with Dy to Tm, against 0.5% too large with Y, La or Lu.", "Our PAW files hold the 4f electrons of Tm in the core, as those of a trivalent ion, so its 4f moments and levels are left out unless a method treats that shell by name."]}, "notes": ["Tm is calculated as trivalent, with its 4f electrons held in the core, so their moment and levels are left out. Its PAW file is pslibrary's, regenerated by Quantum ESPRESSO 7.5's atomic code with an added f projector that was set by agreement with VASP.", "Holding 4f in the core can leave false steps in formation energy against La and Lu, which keep it in the valence. We haven't measured them in r²SCAN0. A frozen 4f shell overstates the lanthanides' contraction. In our r²SCAN tests against measured cells, insulators' volumes were typically 2% too large with Pr or Nd and 1 to 2% too small with Dy to Tm, against 0.5% too large with Y, La or Lu."], "structure": {"origin_choice": 2, "cell": {"a": 6.771, "c": 5.92}, "sites": [["Tm", "4a", 0, 0.75, 0.125], ["P", "4b", 0, 0.25, 0.375], ["O", "16h", 0, 0.0739, 0.2133]], "relaxed_in": "r²SCAN0", "starting_structure": "a measured one from the Crystallography Open Database", "before_relaxation": {"space_group": "I4_1/amd", "origin_choice": 2, "cell": {"a": 6.829, "c": 5.98}, "sites": [["Tm", "4a", 0, 0.75, 0.125], ["P", "4b", 0, 0.25, 0.375], ["O", "16h", 0, 0.072, 0.213]]}}, "values": {"volume_Å3_per_atom": 11.31, "density_g_per_cm3": 6.46, "formation_energy_eV_per_atom": -3.418, "band_gap_eV": 9.5, "least_direct_gap_eV": 9.5, "magnetic_order_without_4f_moments": "none"}, "measured": ["Measured at an unlisted temperature: a = 6.829 Å and c = 5.980 Å (Ni et al., American Mineralogist 80, 21, 1995; COD 9001659). The relaxed volume is 2.7% smaller. In the measured cell, the relaxed fractional coordinates put every atom within 0.02 Å of its measured place."], "notes_on_the_results": {"notes": ["Relaxed TmPO₄: space group I4_1/amd, 12 atoms in the primitive cell, 11.31 Å³ per atom, 6.46 g/cm³", "Neighbours: Tm has 8 O (4 at 2.25 and 4 at 2.33 Å) [distorted TmO₈ triangular dodecahedron]. P has 4 O at 1.53 Å. O has 1 P at 1.53 Å and 2 Tm at 2.25 and 2.33 Å. The shortest Tm–Tm distance is 3.69 Å.", "Formation energy: −3.418 eV per atom, from hcp Tm (space group P6_3/mmc, with weak ferromagnetic 5d moments in r²SCAN0), black P (space group Cmce; measured enthalpies start from red P or else from white P, which lies higher) and O₂ molecules.", "Magnetism: no moments. Tm's 4f moment is left out, since its 4f electrons are held in the core.", "r²SCAN had relaxed the crystal to 11.47 Å³ per atom.", "Band gap (r²SCAN0): 9.50 eV, direct, at Γ. On this structure r²SCAN's gap is 7.12 eV, from Γ to a point near k = (0.35, 0.35, 0), and its least direct gap is 7.16 eV. Here k is in the reciprocal axes of the conventional cell."]}, "run_times": {"this_calculation": ["Our DFT code, r²SCAN single point, 4 runs (12 atoms): from 4 s (3×3×3 k-mesh) to 7 s (4×4×4 k-mesh, spin-polarised) on 4 vCPUs (AMD EPYC), summing to 23 s.", "Our DFT code, r²SCAN relaxation (12 atoms, 4×4×4 k-mesh, 6 steps): 7 s on 4 vCPUs (AMD EPYC).", "Our DFT code, r²SCAN0 relaxation (12 atoms, 3×3×3 k-mesh, 6 steps): 87 s on 16 vCPUs (Intel Xeon).", "Our DFT code, r²SCAN single point with band energies, 2 runs (12 atoms, 4×4×4 k-mesh): 4 s (bands at 10 k-points) and 7 s (bands at 51 k-points) on 4 vCPUs (AMD EPYC).", "Our DFT code, r²SCAN0 single point with band energies (12 atoms, 45 k-points, bands at 1 k-point): 74 s on 16 vCPUs (AMD EPYC).", "Together these used 46 vCPU-minutes."]}}